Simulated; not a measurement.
{"formula": "Ca3Ni3Ge", "space_group": "Cmcm", "property": "Bader charges", "method": {"name": "r²SCAN, with Bader's analysis of the density", "program": "our DFT code", "known_error": "In our tests on over 100 crystals, our DFT code's and VASP's mean charges of an element differed by 0.01 e in the median, and by about 0.3 e at most, in perchlorates, where our DFT code's match a calculation with all the electrons."}, "notes": ["Sites are numbered by element in the order of the structure's list, and are given only where an element's atoms differ by 0.05 e or more.", "A Bader charge is not an oxidation state: in a salt it's usually smaller, and in an alloy it also counts how the atoms share the space.", "Our own script averages the atoms' charges, and gives any maximum of the density on a bond between two like atoms of a non-metal or metalloid to those atoms.", "Electrons between the atoms, as in an electride, count as an atom's unless the density has a maximum there."], "values": {"mean_charges_e": {"Ca": 1.28, "Ni": -1.01, "Ge": -0.81}, "charges_of_unlike_sites_e": {"Ni1": -1.34, "Ni2": -0.84}, "mean_basin_volumes_Å3": {"Ca": 14.8, "Ni": 22.6, "Ge": 25.3}}, "structure": {"cell": {"a": 4.058, "b": 10.461, "c": 12.955}, "sites": [["Ca", "4c", 0, 0.0114, 0.25], ["Ca", "8f", 0, 0.2742, 0.6053], ["Ni", "4c", 0, 0.3298, 0.25], ["Ni", "8f", 0, 0.4355, 0.0853], ["Ge", "4a", 0, 0, 0]], "relaxed_in": "r²SCAN", "starting_structure": "a calculated one from the Alexandria database"}, "ground_state": {"method": "r²SCAN", "program": "our DFT code", "energy_above_hull_meV_per_atom": 93, "magnetic_order": "none"}, "run_times": {"this_property": ["Our DFT code, r²SCAN single point with Bader charges (14 atoms, 324 k-points): 16 s on 16 vCPUs (AMD EPYC)."]}}